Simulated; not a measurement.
{"subject": "A step of wet etching: the Al–N bond of AlCl₂(H₂O)–NH₂, attacked in water by OH⁻, with 3 further water molecules", "context": "The cluster is a free molecule that stands for one site of AlN, with no lattice to hold it. A metal starts with at most four neighbours here, fewer than it has in many solids, and so may react far more easily than its film. Its levels include its uptake of water, which is taken to be fast, so they aren't like for like with a nonmetal's. It can take up only the case's own few waters, which it shares with any second metal, so it may still have too few. The etchant is met in TMAH, KOH and ammonia baths. Clusters and etchants are crossed systematically, so this needn't be a workable etch, and one step's rate isn't a film's etch rate.", "cluster_smiles": "[OH2]->[Al:1]([Cl])([Cl])[NH2:2]", "etchant_smiles": "[OH-:3]", "numbered_atoms": "1 is the centre, 2 leaves it, and 3 or an atom like it attacks. Protons on N, O, S and halogens are free to move, so the names are of the starting forms.", "total_charge": -1, "method": {"search": "A learned potential (OrbMol-v2), with a correction for the solvent that we fitted to DFT, searched at random for the complexes, intermediates and saddles, with protons passing directly or by way of the other molecules. It kept only paths on which the named etchant breaks the named bond, though a water may bind the centre too, and which leave the cluster's other bonds whole. So an attack by another of the molecules, on another bond or on a capping group may be faster. Most of that search ran on a quicker network that we taught to copy the potential, which then refined the lowest. A second search tried more of the waters on each metal, and other ways of sharing them and their protons, at the minima and saddles of the likelier paths, and a third did so again at those that then seemed to decide the barrier. DFT converged those that seemed clearly lower, and ωB97M-V chose among them. B3LYP-D4 binds each of a metal's ligands about 10 kJ/mol more weakly than ωB97M-V. That, and its liking for H₃O⁺, were then allowed for in choosing those forms, the paths and the side wells. All structures are closed shells, so no path by way of radicals, or of the solid's own electrons and holes, was searched.", "structures_and_vibrations": "B3LYP-D4 in PySCF, in a C-PCM continuum of water with SMD's radii (but at least 2 Å for metals), then converged the lowest candidates, followed each saddle downhill to both its ends by relaxations in short steps, and gave the vibrations, by differences of its forces. Its basis is def2-SVP on H to F, and def2-TZVP on heavier atoms without the main groups' f functions, with diffuse functions on N, chalcogens and halogens. Every structure, vibration and energy here is from DFT or beyond. ", "energies": "Final energies are single points by PySCF, in the def2-TZVPD basis with density fitting, in SMD's continuum of water at 25 °C, with SMD18's radii for Br and I and at least 2 Å for each metal. Elements past Kr have def2's scalar-relativistic core potentials, and there is no other relativity, no spin–orbit coupling and no counterpoise correction. The second continuum is C-PCM, with 1.2 times the van der Waals radii (1.32 Å for H, and at least 2.4 Å for metals) and no surface tensions. The values in a vacuum are on the same structures. There most ions with two or more negative charges don't bind their last electrons, which only the basis holds in. CCSD(T) is a composite estimate of its basis limit in a vacuum, with ωB97M-V's solvation energy added: Hartree–Fock in quadruple zeta, MP2's correlation extrapolated from triple and quadruple zeta (both by PySCF), and Psi4's DLPNO-CCSD(T) less its local MP2 in triple zeta, with its normal cut-offs, but for a tight one on pairs and looser ones on triples. The bases are jun-cc-pV(n+d)Z for H, B to F and Al to Cl, cc-pwCVnZ for the d block, and aug-cc-pwCVnZ less its highest diffuse shell for the heavier p block, with core potentials from Cu on. The d block's outer cores and the heavier p block's d shells are correlated, and other cores are frozen. On 14 small reactions of ours, the local approximation was 0.014 eV (0.6% of their mean size) from canonical CCSD(T) on average, and at most 0.04 eV (3%), and bound every complex a little too weakly.", "charges_and_bond_orders": "Charges, Wiberg's bond orders (both in intrinsic atomic orbitals) and frontier levels are ωB97M-V's in SMD. Atoms are numbered by their lines in that point's own structure, and angles are in degrees.", "free_energies": "A free energy adds to each method's energy the zero-point and thermal terms of a rigid rotor and harmonic oscillator, with Grimme's free-rotor entropy for soft modes, at 1 mol/L. Each state is the lowest arrangement that was found for it, with no symmetry number or entropy of conformers, so values are for one bond. Changes of conformer and of hydrogen bonds, the moves of protons away from an intermediate's centre or within the reactants' and products' complexes, and a metal's uptake of water are all taken to be fast.", "barriers_and_rates": "The barrier is the largest rise in free energy along the path, from the separate reactants, their complex, or any intermediate that is reached before that rise's top. B3LYP-D4, with estimated thermal terms, judges which minima off the path are so reached. But where such a minimum seemed deep enough to raise the barrier, and its way in lay within about 30 kJ/mol of that top, ωB97M-V at 25 °C settles it for all methods. Every method's barrier is along the path that is lowest by ωB97M-V, which needn't be its own lowest. Rates are Eyring's, with no tunnelling or recrossing. The continuum is that of pure water at 25 °C at every temperature, which is a rough stand-in for a hot or concentrated bath, and its own entropy is counted in the energy. Bringing molecules together costs a gas's entropy here, so a barrier from the separate reactants probably grows too fast with temperature, by roughly 15 kJ/mol in 100 K, and these rates give no reliable activation energy."}, "known_errors": "These calculations missed their check against measurements, in every method. On 31 measured rates of molecules in water, ωB97M-V's barriers are 13 kJ/mol (17%) off on average, which is over a hundredfold in rate. It orders 49 of 53 clearly different pairs of molecules' rates rightly, but its differences are about as far off as the measured ones are large. Against 19 etch rates of Si, Ge and their compounds, each taken as one site's barrier, it's 27 kJ/mol (30%) off, and orders only 16 of 21 clear pairs rightly, so it doesn't predict selectivities. Its 22 activation energies are 30 kJ/mol (51%) too low on average. No molecule tested an oxidation, fluoride's attack on Si, or any bond of Si or Ge but Si–O, and nothing tested HfO₂, ZrO₂, a low-k film or any III–V compound but AlN. For metals, ωB97M-V's barriers are 15 kJ/mol (29%) too low on average for eight exchanges on dissolved Al and Ga. Against nine etch rates of metals' oxides they are 44 (54%) too low, and order only 8 of 14 clear pairs rightly. Water's own path also runs in such a bath, so a barrier above water's doesn't mean that this etchant slows the step. In our own tests, three new searches in place of the one, with an earlier and less thorough way of following them up, moved 102 barriers by 4 kJ/mol (6%) on average, 13 of them by over 10, and by at most 26. Converging and vibrating the structures again in a triple-zeta basis on every atom moved 21 smaller cases' barriers by 1.2 kJ/mol (1.4%) on average, and by at most 4. The forces leave out the grid's response. Adding it, on a finer grid, moved 34 structures' free energies by 0.3 kJ/mol on average (0.4% of a typical barrier), and by at most 3.", "separate_reactants": {"about": "The zero of every level is the cluster alone at 1 mol/L, and the etchant together with its waters at 1 mol/L, each in the continuum. The cluster's form has NH₃(Al) and OH(Al) in place of the named form's NH₂(Al) and OH₂(Al), since none was found that is clearly lower by ωB97M-V. Its metal has taken up no more water there, so the other levels include any that it then binds.", "cluster": {"centre": "Al2", "centre's_charge": 1.27, "centre's_neighbours": [{"atoms": "Al2–N1", "group": "NH₃, which leaves", "length_ang": 1.938, "bond_order": 0.41, "charge": -0.83, "hydrogen_bonds_accepted": 0}, {"atoms": "Al2–O3", "group": "OH", "length_ang": 1.726, "bond_order": 0.66, "charge": -0.99, "hydrogen_bonds_accepted": 0, "angle_from_the_leaving_atom": 103}, {"atoms": "Al2–Cl4", "group": "Cl", "length_ang": 2.162, "bond_order": 0.79, "charge": -0.48, "hydrogen_bonds_accepted": 0, "angle_from_the_leaving_atom": 106}, {"atoms": "Al2–Cl5", "group": "Cl", "length_ang": 2.162, "bond_order": 0.79, "charge": -0.48, "hydrogen_bonds_accepted": 0, "angle_from_the_leaving_atom": 106}], "highest_filled_eV": -10.647, "lowest_empty_eV": 0.465}, "etchant_with_its_waters": {"molecules": "OH⁻ + 3 H₂O", "highest_filled_eV": -9.85}}, "mechanism": "hydrolysis, in which the metal's uptake of water isn't counted as a step of its own", "lowest_path_found": [{"point": "the reactants' complex", "molecules": "AlH₅NO₂Cl₂⁻ + 3 H₂O", "free_energy_at_25_C_kJ_per_mol": {"ωB97M-V": -58.7, "PBE0-D3(BJ)": -49.6, "r²SCAN-D4": -54.1, "LC-ωPBE-D3(BJ)": -49.3, "CCSD(T)": -56.6, "ωB97M-V in C-PCM": -73.9}, "energy_without_thermal_terms_by_ωB97M-V_kJ_per_mol": -133.8, "centre": "Al2", "centre's_charge": 1.22, "centre's_neighbours": [{"atoms": "Al2–N5", "group": "NH₃, which leaves", "length_ang": 2.045, "bond_order": 0.34, "charge": -0.8, "hydrogen_bonds_accepted": 0}, {"atoms": "Al2–O1", "group": "OH", "length_ang": 1.793, "bond_order": 0.53, "charge": -0.91, "hydrogen_bonds_accepted": 2, "angle_from_the_leaving_atom": 87}, {"atoms": "Al2–Cl3", "group": "Cl", "length_ang": 2.237, "bond_order": 0.7, "charge": -0.53, "hydrogen_bonds_accepted": 0, "angle_from_the_leaving_atom": 90}, {"atoms": "Al2–Cl4", "group": "Cl", "length_ang": 2.405, "bond_order": 0.56, "charge": -0.61, "hydrogen_bonds_accepted": 0, "angle_from_the_leaving_atom": 176}, {"atoms": "Al2–O7", "group": "OH", "length_ang": 1.786, "bond_order": 0.56, "charge": -0.94, "hydrogen_bonds_accepted": 1, "angle_from_the_leaving_atom": 88}]}, {"point": "saddle 1", "what": "Between the two ends of its descents, Al2–N5 breaks.", "unstable_mode_per_cm": "98i", "that_mode_mostly_changes": ["Al2–N5"], "free_energy_at_25_C_kJ_per_mol": {"ωB97M-V": -28.9, "PBE0-D3(BJ)": -20.1, "r²SCAN-D4": -23.5, "LC-ωPBE-D3(BJ)": -16.8, "CCSD(T)": -29.3, "ωB97M-V in C-PCM": -44.7}, "energy_without_thermal_terms_by_ωB97M-V_kJ_per_mol": -94.0, "centre": "Al2", "centre's_charge": 1.21, "centre's_neighbours": [{"atoms": "Al2–N5", "group": "NH₃, which leaves", "length_ang": 2.974, "bond_order": 0.11, "charge": -0.84, "hydrogen_bonds_accepted": 0}, {"atoms": "Al2–O1", "group": "OH", "length_ang": 1.759, "bond_order": 0.58, "charge": -0.94, "hydrogen_bonds_accepted": 1, "angle_from_the_leaving_atom": 75}, {"atoms": "Al2–Cl3", "group": "Cl", "length_ang": 2.223, "bond_order": 0.7, "charge": -0.5, "hydrogen_bonds_accepted": 1, "angle_from_the_leaving_atom": 176}, {"atoms": "Al2–Cl4", "group": "Cl", "length_ang": 2.193, "bond_order": 0.74, "charge": -0.5, "hydrogen_bonds_accepted": 0, "angle_from_the_leaving_atom": 80}, {"atoms": "Al2–O7", "group": "OH", "length_ang": 1.756, "bond_order": 0.59, "charge": -0.95, "hydrogen_bonds_accepted": 1, "angle_from_the_leaving_atom": 77}]}, {"point": "the products' complex", "molecules": "AlH₃O₃Cl₂²⁻ + NH₄⁺ + 2 H₂O", "free_energy_at_25_C_kJ_per_mol": {"ωB97M-V": -62.1, "PBE0-D3(BJ)": -51.0, "r²SCAN-D4": -60.2, "LC-ωPBE-D3(BJ)": -49.0, "CCSD(T)": -54.6, "ωB97M-V in C-PCM": -80.8}, "energy_without_thermal_terms_by_ωB97M-V_kJ_per_mol": -138.0, "centre": "Al2", "centre's_charge": 1.25, "centre's_neighbours": [{"atoms": "Al2–N5", "group": "NH₄, which leaves", "length_ang": 3.727, "bond_order": 0, "charge": -0.62, "hydrogen_bonds_accepted": 0}, {"atoms": "Al2–O1", "group": "OH", "length_ang": 1.79, "bond_order": 0.54, "charge": -0.95, "hydrogen_bonds_accepted": 1}, {"atoms": "Al2–Cl3", "group": "Cl", "length_ang": 2.431, "bond_order": 0.52, "charge": -0.64, "hydrogen_bonds_accepted": 0}, {"atoms": "Al2–Cl4", "group": "Cl", "length_ang": 2.473, "bond_order": 0.47, "charge": -0.64, "hydrogen_bonds_accepted": 1}, {"atoms": "Al2–O6", "group": "OH", "length_ang": 1.8, "bond_order": 0.51, "charge": -0.91, "hydrogen_bonds_accepted": 2}, {"atoms": "Al2–O7", "group": "OH", "length_ang": 1.772, "bond_order": 0.61, "charge": -1.0, "hydrogen_bonds_accepted": 0}]}], "barrier": {"at_25_C_kJ_per_mol": {"ωB97M-V": 29.8, "PBE0-D3(BJ)": 29.5, "r²SCAN-D4": 30.6, "LC-ωPBE-D3(BJ)": 32.5, "CCSD(T)": 27.3, "ωB97M-V in C-PCM": 29.2}, "range_over_the_methods_kJ_per_mol": 5.2, "that_range_as_percent_of_ωB97M-V's_barrier": 17, "by_ωB97M-V_it_runs": "from the reactants' complex to saddle 1", "its_parts_by_ωB97M-V_kJ_per_mol": {"energy_in_a_vacuum": 39.1, "the_continuum": 0.6, "zero_point_energy": -8.5, "thermal_enthalpy": 1.0, "minus_T_times_entropy": -2.6}, "the_same_rise_by_the_structures'_B3LYP-D4_kJ_per_mol": 30.0}, "rates": [{"celsius": 25, "barrier_by_ωB97M-V_kJ_per_mol": 29.8, "log10_of_the_rate_per_second_with_1_mol_per_L_of_etchant": {"ωB97M-V": 7.6, "PBE0-D3(BJ)": 7.6, "r²SCAN-D4": 7.4, "LC-ωPBE-D3(BJ)": 7.1, "CCSD(T)": 8.0, "ωB97M-V in C-PCM": 7.7}}, {"celsius": 80, "barrier_by_ωB97M-V_kJ_per_mol": 29.5, "log10_of_the_rate_per_second_with_1_mol_per_L_of_etchant": {"ωB97M-V": 8.5, "PBE0-D3(BJ)": 8.5, "r²SCAN-D4": 8.4, "LC-ωPBE-D3(BJ)": 8.1, "CCSD(T)": 8.9, "ωB97M-V in C-PCM": 8.6}}], "net_reaction": {"about": "That bond's reaction with the neutral reagent, between separate molecules in the continuum with no explicit water, each at 1 mol/L but for water, which is pure. The form of [NH2][Al](<-[OH2])([Cl])[Cl] that is used has NH₃(Al) and OH(Al) in place of the named form's NH₂(Al) and OH₂(Al), since none was found that is clearly lower by ωB97M-V. Against eight measured equilibria, ωB97M-V's net reactions are 28 kJ/mol (109%) too favourable for the four in which HF replaces a borate's OH, and 6 (47%) off on average for the rest.", "smiles": "O + [NH2][Al](<-[OH2])([Cl])[Cl] >> N + [OH][Al](<-[OH2])([Cl])[Cl]", "free_energy_at_25_C_kJ_per_mol": {"ωB97M-V": 32.7, "PBE0-D3(BJ)": 37.7, "r²SCAN-D4": 34.2, "LC-ωPBE-D3(BJ)": 38.7, "CCSD(T)": 33.0, "ωB97M-V in C-PCM": 36.1}, "energy_without_thermal_terms_by_ωB97M-V_kJ_per_mol": 48.8}, "starts_in_the_search": 11248, "series": ["AlCl₂(H₂O) bound to an element of group V, in which what changes is the group that leaves", "AlCl₂(H₂O)–NH₂ with each etchant"], "structures_ang": {"the separate cluster": ["N 1.136 0.168 0.560", "Al -0.646 -0.228 -0.090", "O -0.707 0.597 -1.605", "Cl -1.999 0.516 1.423", "Cl -0.759 -2.384 -0.210", "H 1.861 -0.151 -0.095", "H 1.346 -0.273 1.464", "H 1.283 1.177 0.685", "H -1.516 0.578 -2.133"], "the reactants' complex": ["O -0.964 -1.046 0.571", "Al -0.927 0.723 0.856", "Cl -0.796 1.405 2.982", "Cl -3.330 0.799 0.806", "N 1.113 0.602 0.768", "O 0.330 -1.548 -1.844", "O -0.836 1.967 -0.423", "O 0.806 -2.646 1.855", "O 0.469 1.160 -2.630", "H -1.856 -1.420 0.545", "H 1.497 -0.056 1.452", "H 1.429 0.281 -0.153", "H 1.567 1.503 0.937", "H 0.432 -0.629 -2.179", "H 0.150 -2.072 1.380", "H -1.702 2.311 -0.683", "H 1.404 -2.956 1.160", "H -0.147 -1.428 -0.990", "H 0.001 1.511 -1.821", "H 1.360 1.540 -2.589"], "saddle 1": ["O -0.034 -0.718 1.199", "Al 1.295 0.252 0.575", "Cl 2.421 -1.212 -0.662", "Cl 2.731 0.839 2.125", "N -0.364 2.158 2.144", "O -1.574 -2.415 -0.193", "O 0.956 1.531 -0.580", "O -0.182 -2.060 -2.533", "O -0.582 0.742 -2.752", "H -0.633 -0.178 1.737", "H -0.357 1.834 3.115", "H -1.322 2.455 1.945", "H 0.211 3.004 2.129", "H -0.996 -1.809 0.350", "H -0.737 -2.259 -1.738", "H 0.456 2.262 -0.190", "H 0.706 -1.933 -2.152", "H -1.457 -3.294 0.197", "H -0.501 -0.236 -2.736", "H -0.036 1.034 -1.983"], "the products' complex": ["O -0.410 -1.707 1.150", "Al 0.406 -0.150 1.492", "Cl -1.116 0.268 3.341", "Cl 1.893 -0.591 -0.434", "N -1.095 -1.840 -1.472", "O -0.193 1.325 0.654", "O 1.816 -0.050 2.559", "O -1.290 0.961 -1.773", "O 1.852 2.682 -0.538", "H -1.161 -1.857 1.743", "H -1.190 -0.832 -1.735", "H -0.342 -2.267 -2.020", "H -0.849 -1.878 -0.437", "H -1.971 -2.337 -1.657", "H 2.320 1.863 -0.778", "H 2.641 -0.192 2.072", "H -0.866 1.127 -0.884", "H -0.828 1.814 1.200", "H 1.063 2.313 -0.066", "H -0.678 1.348 -2.417"]}, "run_times": ["search by a learned potential (OrbMol-v2) plus a model of solvation, 7 runs (9 to 20 atoms): 17 to 1,005 s each on 16 vCPUs (AMD EPYC, Intel Xeon).", "convergence of saddles, with the descents to their ends, by B3LYP-D4 in C-PCM water, in PySCF (20 atoms): 811 s on 8 vCPUs (AMD EPYC).", "relaxation of the lowest candidates by B3LYP-D4 in C-PCM water, in PySCF, 3 runs (20 atoms): 194 to 448 s each on 8 vCPUs (AMD EPYC).", "vibrations by B3LYP-D4 in C-PCM water, in PySCF, 3 runs (20 atoms): 274 to 427 s each on 16 vCPUs (AMD EPYC, Intel Xeon).", "def2-TZVPD single points in PySCF, in four functionals in SMD water, and in ωB97M-V also in C-PCM and a vacuum, 9 runs (3 to 20 atoms): 14 to 632 s each on 4 vCPUs (AMD EPYC, Intel Xeon).", "search by a learned potential (OrbMol-v2) plus a model of solvation, 4 runs (3 to 9 atoms): 10 to 181 s each on 4 vCPUs (AMD EPYC).", "relaxation of the lowest candidates by B3LYP-D4 in C-PCM water, in PySCF, 5 runs (3 to 11 atoms): 17 to 108 s each on 4 vCPUs (AMD EPYC, Intel Xeon).", "vibrations by B3LYP-D4 in C-PCM water, in PySCF, 5 runs (3 to 11 atoms): 7 to 131 s each on 4 vCPUs (AMD EPYC)."]}